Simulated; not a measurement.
{"formula": "K2USi6O15", "space_group": "C2/c", "property": "relaxed structure and formation energy", "method": {"name": "r²SCAN+U (U = 1 eV on uranium)", "program": "dft", "known_error": "On oxides and halides of Ce and uranium in our tests, it missed measured formation enthalpies by 0.04 eV per atom on average."}, "notes": ["A learned potential took the relaxation's first steps, and DFT finished it. No distortion of lower symmetry was looked for, except any that an order of spins or orbitals brings, so the crystal may be unstable against one.", "The values with spin–orbit coupling rest on a further run, with no atom moved and the spins started along c. All the others leave it out.", "The hull is built from a list of measured and predicted phases of these elements, in the same method. Most of those were relaxed by a learned potential and then loosely by DFT, which in a few left the potential's cell as it was.", "The energies of the metals with a U, and of O₂, F₂ and Cl₂, each have a shift that is fitted to measured formation enthalpies.", "A label such as Si1 counts that element's sites, in the structure's order.", "The formation energy is relative to bcc K, uranium's fitted energy, diamond Si and O₂'s fitted energy.", "Our list of phases has no other structure of this formula, so none was compared.", "The moments on uranium are the spins alone, without the orbital moment, which opposes the spin and is usually as large or larger. The real moments on uranium, and their order, may be quite different, or they may vanish.", "Uranium has no stable isotope, so this crystal is radioactive.", "The formation energy isn't corrected for spin–orbit coupling.", "In our tests on UO₂, CeO₂ and CeF₃, the gap in r²SCAN+U was about 1 to 3 eV too narrow (against the measured gaps in Chen and Kaltsoyannis, J. Phys. Chem. C 126, 11426, 2022; Lukens et al., Chemical Science, 2023; and Itoh et al., Journal of Luminescence, 2009).", "With spin–orbit coupling a gap in r²SCAN+U is usually too narrow, so it needn't be nearer the real one than the gap without.", "r²SCAN+U can choose the wrong magnetic order, or give one to a crystal that really has none."], "caution": "Some of these results are doubtful; see the notes after them.", "structure": {"cell": {"a": 17.799, "b": 8.706, "c": 11.909, "beta": 132.38}, "sites": [["K", "8f", 0.0777, 0.1785, 0.1544], ["U", "4e", 0, 0.8362, 0.25], ["Si", "8f", 0.0965, 0.4679, 0.4178], ["Si", "8f", 0.1646, 0.2631, 0.6847], ["Si", "8f", 0.226, 0.0321, 0.5735], ["O", "4e", 0, 0.395, 0.25], ["O", "8f", 0.0841, 0.3514, 0.9201], ["O", "8f", 0.0912, 0.1507, 0.6789], ["O", "8f", 0.0956, 0.3743, 0.535], ["O", "8f", 0.1087, 0.0209, 0.421], ["O", "8f", 0.2008, 0.4214, 0.4575], ["O", "8f", 0.2352, 0.371, 0.8341], ["O", "8f", 0.2437, 0.1664, 0.6856]], "relaxed_in": "r²SCAN+U (U = 1 eV on uranium)", "before_relaxation": {"source": "a guess, made by putting other elements into another crystal's structure, and relaxing or resizing it with learned potentials", "space_group": "C2/c", "cell": {"a": 17.864, "b": 8.842, "c": 12.012, "beta": 132.2}, "sites": [["K", "8f", 0.0791, 0.1763, 0.1555], ["U", "4e", 0, 0.8315, 0.25], ["Si", "8f", 0.0957, 0.468, 0.4149], ["Si", "8f", 0.1633, 0.265, 0.6811], ["Si", "8f", 0.2253, 0.0278, 0.575], ["O", "4e", 0, 0.3946, 0.25], ["O", "8f", 0.0813, 0.3548, 0.917], ["O", "8f", 0.0898, 0.1581, 0.6778], ["O", "8f", 0.097, 0.3727, 0.5319], ["O", "8f", 0.1098, 0.0111, 0.4226], ["O", "8f", 0.1994, 0.4273, 0.4516], ["O", "8f", 0.235, 0.3728, 0.8274], ["O", "8f", 0.24, 0.1648, 0.6804]]}}, "values": {"formation_energy_eV_per_atom": -3.107, "energy_above_hull_meV_per_atom": 0, "band_gap_eV": 2.04, "gap_is_direct": true, "least_direct_gap_eV": 2.04, "density_g_per_cm3": 3.53, "volume_Å3_per_atom": 14.2, "magnetic_order": "ferromagnetic", "kind_of_order_is_decided_in_this_method": false, "net_moment_μB_per_formula_unit": 2.0, "band_gap_with_spin_orbit_eV": 1.92, "dimensions_of_bonding": 3, "is_polar": false, "nearest_neighbours_Å": {"Si–O": 1.59, "U–O": 2.22, "K–O": 2.72}, "neighbours": {"K": "9 O at 2.72 to 3.27 Å [1 more O at 3.41 Å]", "U": "6 O (2 at 2.22, 2 at 2.27 and 2 at 2.28 Å) [UO₆ octahedron, angles 85 to 99°]", "Si1, Si2 and Si3": "4 O at 1.59 to 1.65 Å [SiO₄ tetrahedron, angles 104 to 114°]", "O1": "2 Si at 1.65 Å (135° apart) and 2 K at 2.98 Å", "O2": "1 Si at 1.59 Å, 1 U at 2.22 Å and 1 K at 3.24 Å", "O3 and O5": "1 Si at 1.60 Å, 1 U at 2.27 to 2.28 Å and 2 K at 2.87 to 3.15 Å", "O4 and O8": "2 Si at 1.63 to 1.64 Å (132 to 143° apart) and 1 K at 2.72 to 2.85 Å", "O6": "2 Si at 1.63 Å (143° apart)", "O7": "2 Si at 1.62 Å (155° apart) and 1 K at 3.27 Å"}, "shortest_distances_of_other_pairs_Å": {"Si–Si": 2.99, "K–Si": 3.46, "U–Si": 3.55, "K–U": 3.77}, "lowest_mixture_of_other_formulas": [{"formula": "K2Si4O9", "space_group": "P6_3/m", "share_of_atoms": 0.417, "formation_energy_eV_per_atom": -2.951, "structure_is_from": "the Materials Project"}, {"formula": "K2Si7O15", "space_group": "Cc", "share_of_atoms": 0.333, "formation_energy_eV_per_atom": -3.016, "structure_is_by_analogy": true}, {"formula": "USiO4", "space_group": "I4_1/amd", "share_of_atoms": 0.25, "formation_energy_eV_per_atom": -3.413, "structure_is_from": "the Materials Project"}], "energy_above_that_mixture_meV_per_atom": -18}, "notes_on_the_results": {"notes": ["The lowest orders that were compared lie within 1 meV per magnetic atom of each other, so in this method the crystal would order only below about 10 K, if at all, unless other pairs of spins couple more strongly.", "Through its 6 O, U shares corners with 6 Si. Through its 4 O, each Si shares corners with 1 U and 3 Si (Si–O–Si 132 to 155°). That count leaves out K.", "The relaxed crystal is itself among the listed phases, one built by analogy with a form of K₂CeSi₆O₁₅.", "The magnetic order is undecided, since the lowest states are too close to rank with confidence.", "Occupations of the f shells' natural orbitals, out of 1 for each spin, with U = 1 eV on uranium: U, majority 1.00, 0.99, 0.12, 0.11, 0.08, 0.05, 0.04 and minority 0.09 × 2, 0.08, 0.04 × 2, 0.03, 0.00. These 5f orbitals are found without spin–orbit coupling, which would mix them, so the real states are combinations of them.", "The electrons with a U may settle in several states, and this is the lowest that a search found in this cell.", "The band gap is direct, at the zone-boundary point k = (1, 0, 0). Both edges of the gap belong to the majority spin. The conduction bands are as low at a point near k = (0, 0.59, 0), to within 0.01 eV. Here k is in the reciprocal axes of the conventional cell.", "Its band edges weren't searched for again with spin–orbit coupling, so its gap with that may be too wide."]}, "run_times": {"relaxation_and_ground_state": ["The learned potential PET-OMat, first guess at the structure, which DFT may not use (48 atoms): 24 s on 4 vCPUs (AMD EPYC).", "r²SCAN+U single point, 20 runs: from 17 s (48 atoms, 18 k-points, light settings) to 4.1 min (48 atoms, 72 k-points, spin-polarised) on 16 vCPUs, summing to 26 min.", "r²SCAN+U search for the lowest filling of the orbitals, 2 runs (48 atoms, 9 k-points, spin-polarised, light settings): 31 s to 3.4 min each on 16 vCPUs (Intel Xeon).", "r²SCAN+U relaxation (48 atoms, 18 k-points, spin-polarised, 12 steps): 14 min on 16 vCPUs (Intel Xeon).", "r²SCAN+U single point with band energies, 3 runs (48 atoms, spin-polarised): from 2.8 min (16 k-points, bands at 15 k-points) to 5.7 min (72 k-points, bands at 48 k-points) on 16 vCPUs (Intel Xeon), summing to 13 min.", "r²SCAN+U+SOC single point with band energies (48 atoms, 16 k-points, bands at 15 k-points): 15 min on 16 vCPUs (Intel Xeon).", "Together these used 19 vCPU-hours."]}}